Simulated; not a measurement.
{"formula": "GaAlAs2", "space_group": "I-42d", "property": "point defect", "of": {"defect": "Ga vacancy"}, "method": {"name": "r²SCAN supercell at one k-point, searched from several starting structures in PBEsol, corrected for its size, and set against HSE06's band edges", "program": "VASP 6.6.1, with our DFT code for the band edges and the permittivity, and pydefect 0.10.1 for the correction"}, "notes": ["At a charge of −1 or above, the vacancy's holes can bond the anions around it in many ways. So further starting structures brought those anions together, or moved one towards the empty site. The most promising new structures, if any, were also relaxed in r²SCAN, and count where it finds them clearly lower. A still lower one isn't ruled out.", "The remaining notes are on the crystal's structure and ground state.", "The gap in r²SCAN is typically 20 to 30% too narrow, by our tests."], "caution": "Some of these results are doubtful; see the notes after them.", "structure": {"cell": {"a": 5.672, "c": 11.349}, "sites": [["Ga", "4a", 0, 0, 0], ["Al", "4b", 0, 0, 0.5], ["As", "8d", 0.2501, 0.25, 0.125]], "relaxed_in": "r²SCAN", "starting_structure": "a calculated one from the Alexandria database"}, "values": {"host_band_gap_eV": 2.08, "stable_charges": null, "transition_levels": [{"charges": "0/-1", "above_valence_band_eV": null, "below_conduction_band_eV": null}, {"charges": "-1/-2", "above_valence_band_eV": 0.79, "below_conduction_band_eV": 1.29}, {"charges": "-2/-3", "above_valence_band_eV": 1.22, "below_conduction_band_eV": 0.85}], "formation_energy_with_fermi_level_at_valence_band_top_eV": {"0": null, "-1": 3.71, "-2": 4.49, "-3": 5.71}, "formation_energy_with_fermi_level_in_mid_gap_eV": 2.41, "growth_for_these_energies": {"favours_the_defect": "most", "chemical_potentials_from_elements_at_0_K_eV": {"Ga": -0.91}, "in_equilibrium_with": ["elemental As", "solid GaAs from the Materials Project"]}, "opposite_growth": {"chemical_potentials_from_elements_at_0_K_eV": {"Ga": 0.0}, "in_equilibrium_with": ["elemental Ga"], "adds_to_formation_energy_eV": 0.91}, "unpaired_electrons": {"-1": 2, "-2": 1, "-3": 0}, "capture_of_a_carrier": {"charge_before": -3, "captures": "hole", "zero_phonon_line_eV": 1.22, "relaxation_energy_eV": 0.16, "mean_phonon_energy_meV": 28, "huang_rhys_factor": 5.8, "classical_barrier_to_nonradiative_capture_eV": 1.73, "emission_peak_if_radiative_eV": 1.06, "emission_width_at_300_K_eV": 0.23}}, "ground_state": {"method": "r²SCAN", "program": "our DFT code", "energy_above_hull_meV_per_atom": 4, "magnetic_order": "none"}, "notes_on_the_results": {"notes": ["Charges from +3 to −3 were calculated, in a supercell of 48 atoms whose images lie 10.6 Å apart. There, at one mean-value k-point, away from Γ, VASP relaxed 39 defect structures with PBEsol, and then, with r²SCAN, the best at each charge that the defect held. A relaxation stops, often at its first step in the second functional, once it is predicted to gain under 4 meV more in the first or 8 meV in the second, and that gain is counted. One that runs out of steps may have up to 50 meV left. The size correction (after Kumagai and Oba) uses a static permittivity of 11.7.", "Aligned by the mean electrostatic potential, HSE06's valence-band top lies 0.20 eV below r²SCAN's, and its conduction-band bottom 0.09 eV above r²SCAN's, whose gap is 1.79 eV with the supercell's settings. Unless it is said below, a deep level stays put while those edges move, so its depth changes by that edge's shift.", "The level (0/−1) isn't given: a further hole may well be held like the one before it, but this method can't show how deeply. Whatever that state's energy, the charges +1 and −1 cross 0.44 eV above the valence-band top and 1.64 eV below the conduction-band bottom, so the acceptor level is at least that deep.", "At a charge of −3, its 4 nearest As (at first 2.46 Å away) move about 0.2 Å inwards. At a charge of −2, with one unpaired electron and 64% of the atoms' spin on two As, its 4 nearest As (at first 2.46 Å away) move by up to 0.2 Å inwards. At a charge of −1, with two unpaired electrons and 63% of the atoms' spin on three As, its 4 nearest As (at first 2.46 Å away) move about 0.1 Å inwards. At a charge of +1, one As atom nearby moves 2.3 Å, into the empty site, and then has 3 As at 2.50 Å. At a charge of +3, one As atom nearby moves 2.3 Å, into the empty site, and then has 3 As at 2.49 Å.", "These energies put the crystal 4 meV per atom above its competing phases of other formulas, which is within the functional's error, so it is taken as level with them, which narrows the chemical potentials' range or fixes them.", "At a charge of −3 the defect can capture a hole from the valence-band top, which frees 1.22 eV. The atoms then move, by 2.2 amu^½ Å in mass-weighted distance, and give 0.16 eV to phonons, so the emission peaks at 1.06 eV. By the forces that set off that motion, the phonons' mean energy is 28 meV, and so the Huang–Rhys factor is 5.8. That makes the band 0.16 eV wide at half its height in the cold, and 0.23 eV at 300 K. The two states' parabolas cross 1.7 eV up, which is the classical barrier to capture without light. Any error in HSE06's gap passes into these energies. Stiff modes rule the phonons' mean energy, so the Huang–Rhys factor is a lower bound. In our tests in GaN, this method's emission peaks were 0.15 to 0.9 eV too low.", "These further numbers aren't settled. By r²SCAN's own states, at +3, +2, +1, 0, −1, −2 and −3, (0/−1) lies 0.12 eV inside the valence band.", "Whether a charge more positive than 0 is stable isn't known, since that turns on an energy that this method can't give.", "These numbers aren't settled, and are only for information. The charges that came out stable are +3, +1, −1, −2 and −3. With the Fermi level at the valence-band top, the formation energy came out at 2.13 eV at a charge of +3, 2.53 eV at +2, 2.83 eV at +1 and 3.65 eV or less at 0. A bound isn't a run's energy, but that of the next charge with a weakly bound carrier added. Counted from the valence-band top, the runs put the level (+3/+1) at 0.35 eV and the level (+1/−1) at 0.44 eV.", "With the Fermi level less than 0.17 eV below the conduction-band bottom its energy is below zero, so it would form until it had pushed the Fermi level back.", "The size correction reaches 1.9 eV, so the energy at a charge of −3 is less sure. Each charge's spin was chosen at a k-point that splits degenerate levels, and in PBEsol unless another came close there, so a higher one may be the true one. At a charge of +1 and +3 it has in effect become As on Ga's site beside a vacancy of As. No barrier to that change was calculated, so a plain vacancy may persist, with other levels. Only the nearest neighbours are listed, so longer bonds may be left out.", "Another form of this crystal is 1 meV per atom lower, so this one may be unstable to a distortion that this supercell can't hold."], "on_the_method": {"known_error": "This sort of defect wasn't checked systematically, but donors' levels deeper than 0.1 eV were 0.4 eV from measured ones on average, and anion vacancies' 0.6 eV; formation energies were 0.5 eV off for Schottky and Frenkel pairs, nearly all in halides, and a like calculation of neutral oxygen vacancies was 0.8 eV off."}}, "run_times": {"this_property": ["Our DFT code, r²SCAN single point (8 atoms, 75 k-points): 6 s on 4 vCPUs (AMD EPYC).", "Our DFT code, HSE06 single point with band energies (8 atoms, 75 k-points, bands at 3 k-points): 44 s on 16 vCPUs (AMD EPYC).", "Our DFT code, r²SCAN single point with band energies (8 atoms, 5×5×5 k-mesh, bands at 4 k-points): 7 s on 4 vCPUs (AMD EPYC).", "Our DFT code, r²SCAN DFPT Γ-point phonons, permittivity and Born charges with their ground state (8 atoms, 75 k-points, 7×7×7 k-mesh for the density and further k-points of its own for the field's response): 45 s on 16 vCPUs (AMD EPYC).", "pydefect, finite-size charge corrections, 44 runs: 2 to 3 s each on 4 vCPUs (AMD EPYC), summing to 1.7 min.", "Its runs, timed or not, include those on the perfect crystal, and any on an element, but not those behind its hull of competing phases."]}}